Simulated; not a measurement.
{"material": "Dy on CdTe(001)", "family": "semiconductors under one contact", "design": {"semiconductor": "CdTe", "face": "(001)", "contact": "Dy"}, "name": "Dy on CdTe(001)", "semiconductor": "CdTe", "semiconductor_face": "(001)", "contact": "Dy", "contact_structure": "hcp", "contact_space_group": "P6_3/mmc", "spin": "none, so any magnetic order is left out", "terminating_element": null, "segregated_element": null, "method": "Periodic cells of alternating semiconductor and contact, each with two interfaces and its own orientation of the contact, which takes the strain. The learned potential PET-MAD chose each cell's endings and arrangement. Our DFT code then relaxed all but the semiconductor's middle in r²SCAN (PAW, 480 eV). A barrier joins r²SCAN's Fermi level to the bulk's HSE06 band edges through the electrostatic potential in that middle, with spin–orbit coupling in the valence edge. It and the interface energy are means of the cell's two interfaces. The interface energy is against the bulk semiconductor and the strained contact, whose strain energy is the learned potential's, at the chemical potentials given, which are in the middle of any range that is left free, and against the pure element for any added atoms. That with no reservoir has each cell at the potentials that favour it least, of those that the two crystals allow. A relaxation has settled once its forces are under 0.12 eV/Å and the next step promises under 0.03 eV, or once they are under 0.35 eV/Å and two steps have gained under 0.03 eV.", "check_against_measurements": {"summary": "The calculated electron barriers were compared with 84 published values, for cleanly laid metals and a few silicides on 16 semiconductors, and their difference between two semiconductors under one contact was 0.42 eV off (root mean square), or 0.38 eV without two partly finished cases. Diamond, SiC, GaN and ZnO were then set aside, as their barriers had been 0.6 to 1.2 eV off in separate checks of changing the contact, and on the other eleven it was 0.30 eV off, against 0.58 eV for predicting none, with barriers that were 0.16 eV too low on average, and nearly 0.4 eV on ZnS, ZnTe and CdTe. The difference between two contacts on one III–V crystal was worse than predicting none, and so was that between two nitrides or other such compounds on Si or Ge. On Ge, counting a later comparison, six of the seven contacts that were calculated under 0.35 eV measure 0.49 to 0.60. The ordered alloys, InAs, GaSb, AlSb, AlP, BP, BAs, BeTe, CdSe, the polar faces of CdS, compound contacts on any of these but Si and Ge, hole barriers, interface energies and the effect of changing the face are unchecked.", "properties": {"electron barrier": {"bar": "missed, with an error in a change of 0.42 eV, against a bar of 0.40 and 1.50 for predicting no change, once two partly finished cases are counted", "least_change_taken_as_resolved": "0.45 eV"}}, "failed": {"a barrier's change between two contacts on one III–V crystal": "an error in a change of 0.22 eV, against a bar of 0.40 and 0.17 for predicting no change", "a barrier's change between two nitrides or other such compounds on Si or Ge": "an error in a change of 0.36 eV, against a bar of 0.40 and 0.26 for predicting no change"}}, "known_limit": "Where our DFT code holds a lanthanide's 4f shell in the core, it uses pslibrary's PAW files with an added f projector. That projector was set by agreement with VASP, so a repeat in VASP isn't wholly independent.", "notes": ["the 4f electrons of Dy are held in the core, as for a trivalent atom", "every interface is clean and at 0 K; the search lets the outer 3 to 4 Å of each crystal mix, which for a reactive metal can take up most or all of the contact, as that may be only 11 Å thick", "the search is short and can miss the lowest arrangement, and the barriers have no image lowering or band bending", "the k-mesh is shifted to leave out the zone's centre, so states at a band's very edge aren't sampled; a negative barrier means that the Fermi level lies in the band, and its size is rough", "VASP supplied the band edges' small steps from the k-mesh to the true extrema, and the spin–orbit shift", "the learned potential was given Y in place of Dy"], "caution": "Some of these results are doubtful; see the notes after them.", "electron_barrier_eV": -0.15, "hole_barrier_eV": 1.39, "hse06_band_gap_eV": 1.24, "interface_energy_J_per_m2": -1.86, "interface_energy_with_no_reservoir_J_per_m2": -1.47, "values_are": "means over the cells", "cells_without_a_result": 0, "barrier_standard_error_eV": 0.2, "barrier_standard_error_is": "from the difference between a cell's two interfaces", "chemical_potentials_against_the_elements_eV": {"Cd": -0.57, "Te": -0.57, "Dy": 0.0}, "cells": [{"contact_face": "(10-11)", "contact_strains_percent": [-1.0, -6.7], "area_angstrom2": 64.6, "formula": "Cd20Dy28Te27", "electron_barrier_eV": -0.3, "hole_barrier_eV": 1.55, "interface_energy_J_per_m2": -2.08, "rough_electron_barriers_at_the_semiconductors_upper_and_lower_faces_from_the_field_in_its_middle_eV": [-0.15, -0.46], "k_mesh": [4, 4, 1], "largest_force_eV_per_angstrom": 0.062, "relaxation_settled": true, "thickest_mixed_layer_angstrom": 6.0, "contact_atoms": 28, "contact_atoms_over_3.6_angstrom_from_the_semiconductors": 7, "structure_from_the_learned_potential": {"lattice_angstrom": [[4.639, 4.639, 0.0], [-9.278, 4.639, 0.0], [5.249, -0.27, 38.652]], "species": ["Dy", "Dy", "Dy", "Dy", "Te", "Dy", "Dy", "Dy", "Dy", "Te", "Te", "Dy", "Cd", "Te", "Te", "Dy", "Dy", "Cd", "Cd", "Te", "Te", "Te", "Cd", "Cd", "Cd", "Te", "Te", "Te", "Cd", "Cd", "Cd", "Te", "Te", "Te", "Cd", "Cd", "Cd", "Te", "Te", "Te", "Cd", "Cd", "Cd", "Te", "Te", "Te", "Cd", "Cd", "Cd", "Te", "Te", "Te", "Cd", "Dy", "Dy", "Dy", "Te", "Cd", "Te", "Te", "Te", "Dy", "Dy", "Dy", "Dy", "Dy", "Dy", "Dy", "Dy", "Dy", "Dy", "Dy", "Dy", "Dy", "Dy"], "cartesian_positions_angstrom": [[1.932, 2.169, -18.826], [-4.129, 5.59, -16.818], [-1.626, 3.206, -18.011], [-3.288, 7.617, -14.48], [0.935, 4.133, -16.439], [0.29, 7.057, -15.881], [2.846, 5.17, -14.145], [-7.446, 6.206, -15.169], [-4.901, 4.666, -13.299], [-4.281, 1.66, -12.848], [-5.818, 7.389, -12.589], [-1.543, 4.215, -14.328], [-2.148, 7.913, -11.518], [-0.085, 2.253, -12.41], [-2.712, 5.138, -11.317], [-4.601, 9.168, -10.431], [-2.498, 2.387, -10.4], [-5.414, 4.749, -9.635], [1.632, 4.055, -9.708], [0.027, 6.871, -8.248], [-0.07, 2.131, -8.326], [-4.673, 7.068, -8.203], [-2.374, 2.328, -6.501], [-2.346, 6.945, -6.539], [2.32, 2.322, -6.497], [-2.32, 4.639, -4.92], [-6.959, 4.639, -4.92], [2.32, 4.639, -4.92], [0.0, 0.0, -3.28], [0.0, 4.639, -3.28], [-4.639, 4.639, -3.28], [0.0, 2.32, -1.64], [0.0, 6.959, -1.64], [-4.639, 6.959, -1.64], [-2.32, 6.959, 0.0], [2.32, 2.32, 0.0], [-2.32, 2.32, 0.0], [-6.959, 4.639, 1.64], [2.32, 4.639, 1.64], [-2.32, 4.639, 1.64], [0.0, 4.639, 3.28], [-4.639, 4.639, 3.28], [0.0, 0.0, 3.28], [0.0, 6.959, 4.92], [-4.639, 6.959, 4.92], [0.0, 2.32, 4.92], [2.32, 2.434, 6.571], [-2.289, 2.187, 6.57], [-2.341, 6.874, 6.471], [-6.929, 4.63, 8.064], [-2.508, 4.565, 8.147], [2.563, 4.632, 8.451], [-0.389, 6.212, 9.225], [-4.747, 4.616, 10.169], [-8.92, 4.717, 10.345], [1.684, 5.53, 11.343], [-2.759, 6.966, 11.368], [-0.597, 3.149, 11.275], [-6.71, 6.64, 11.547], [-3.901, 3.501, 12.847], [-0.668, 0.429, 13.4], [-1.24, 5.312, 13.608], [-6.847, 4.302, 13.747], [-4.506, 6.553, 14.01], [1.273, 3.098, 14.273], [-2.926, 1.943, 15.248], [4.636, 4.768, 16.401], [-2.147, 7.021, 16.534], [-3.875, 4.102, 17.991], [-6.275, 6.471, 17.066], [-0.537, 3.706, 17.229], [0.004, 8.815, 21.421], [-3.642, 10.203, 19.562], [2.066, 5.376, 18.509], [3.132, 8.013, 20.734]]}, "structure_relaxed_in_r2scan": {"lattice_angstrom": [[4.639, 4.639, 0.0], [-9.278, 4.639, 0.0], [6.359, -0.92, 38.224]], "species": ["Dy", "Dy", "Dy", "Dy", "Te", "Dy", "Dy", "Dy", "Dy", "Te", "Te", "Dy", "Cd", "Te", "Te", "Dy", "Dy", "Cd", "Cd", "Te", "Te", "Te", "Cd", "Cd", "Cd", "Te", "Te", "Te", "Cd", "Cd", "Cd", "Te", "Te", "Te", "Cd", "Cd", "Cd", "Te", "Te", "Te", "Cd", "Cd", "Cd", "Te", "Te", "Te", "Cd", "Cd", "Cd", "Te", "Te", "Te", "Cd", "Dy", "Dy", "Dy", "Te", "Cd", "Te", "Te", "Te", "Dy", "Dy", "Dy", "Dy", "Dy", "Dy", "Dy", "Dy", "Dy", "Dy", "Dy", "Dy", "Dy", "Dy"], "cartesian_positions_angstrom": [[1.599, 2.134, -18.781], [-3.42, 5.371, -16.936], [-1.619, 2.398, -17.584], [-2.98, 7.415, -14.408], [1.193, 4.101, -16.4], [0.238, 6.94, -15.832], [3.089, 5.128, -14.207], [-7.384, 6.016, -15.218], [-4.703, 4.651, -13.501], [-4.014, 1.698, -12.883], [-5.629, 7.338, -12.628], [-1.294, 4.127, -14.316], [-1.908, 8.029, -11.508], [0.076, 2.203, -12.326], [-2.59, 5.196, -11.496], [-4.531, 9.115, -10.408], [-2.396, 2.506, -10.418], [-6.205, 4.805, -9.145], [1.648, 4.095, -9.789], [0.024, 6.862, -8.332], [-0.085, 2.18, -8.292], [-4.67, 7.037, -8.179], [-2.419, 2.332, -6.566], [-2.311, 6.937, -6.586], [2.307, 2.337, -6.517], [-2.32, 4.639, -4.92], [-6.959, 4.639, -4.92], [2.32, 4.639, -4.92], [0.0, 0.0, -3.28], [0.0, 4.639, -3.28], [-4.639, 4.639, -3.28], [0.0, 2.32, -1.64], [0.0, 6.959, -1.64], [-4.639, 6.959, -1.64], [-2.32, 6.959, 0.0], [2.32, 2.32, 0.0], [-2.32, 2.32, 0.0], [-6.959, 4.639, 1.64], [2.32, 4.639, 1.64], [-2.32, 4.639, 1.64], [0.0, 4.639, 3.28], [-4.639, 4.639, 3.28], [0.0, 0.0, 3.28], [0.0, 6.959, 4.92], [-4.639, 6.959, 4.92], [0.0, 2.32, 4.92], [2.324, 2.44, 6.612], [-2.296, 2.2, 6.595], [-2.335, 6.885, 6.508], [-7.024, 4.628, 8.062], [-2.6, 4.574, 8.141], [2.427, 4.674, 8.448], [-0.584, 6.177, 9.45], [-4.844, 4.674, 10.203], [-9.071, 4.769, 10.317], [1.706, 6.0, 11.382], [-3.024, 6.99, 11.401], [-0.513, 3.361, 11.026], [-6.855, 6.602, 11.48], [-4.114, 3.642, 12.929], [-0.825, 0.36, 13.378], [-1.394, 5.395, 13.547], [-7.038, 4.326, 13.729], [-4.712, 6.575, 14.226], [1.072, 3.122, 14.041], [-2.932, 1.961, 15.102], [4.748, 5.177, 16.327], [-2.436, 7.072, 16.601], [-4.168, 4.273, 17.608], [-6.451, 7.114, 17.543], [-0.566, 3.948, 16.84], [1.419, 7.703, 20.997], [-3.207, 9.101, 19.385], [2.147, 5.89, 18.364], [4.628, 7.562, 20.238]]}}, {"contact_face": "(0001)", "contact_strains_percent": [4.3, 0.4], "area_angstrom2": 107.6, "formula": "Cd35Dy55Te42", "electron_barrier_eV": 0.01, "hole_barrier_eV": 1.24, "interface_energy_J_per_m2": -1.65, "rough_electron_barriers_at_the_semiconductors_upper_and_lower_faces_from_the_field_in_its_middle_eV": [0.38, -0.36], "k_mesh": [4, 2, 1], "largest_force_eV_per_angstrom": 0.107, "relaxation_settled": true, "thickest_mixed_layer_angstrom": 4.5, "contact_atoms": 55, "contact_atoms_over_3.6_angstrom_from_the_semiconductors": 22, "structure_from_the_learned_potential": {"lattice_angstrom": [[4.639, 4.639, 0.0], [-13.917, 9.278, 0.0], [-3.449, 3.409, 41.15]], "species": ["Dy", "Dy", "Dy", "Dy", "Dy", "Dy", "Dy", "Dy", "Dy", "Te", "Te", "Dy", "Cd", "Dy", "Dy", "Dy", "Dy", "Dy", "Te", "Te", "Te", "Cd", "Dy", "Dy", "Cd", "Cd", "Cd", "Dy", "Dy", "Te", "Te", "Te", "Te", "Te", "Cd", "Cd", "Cd", "Cd", "Cd", "Te", "Te", "Te", "Te", "Te", "Cd", "Cd", "Cd", "Cd", "Cd", "Te", "Te", "Te", "Te", "Te", "Cd", "Cd", "Cd", "Cd", "Cd", "Te", "Te", "Te", "Te", "Te", "Cd", "Cd", "Cd", "Cd", "Cd", "Te", "Te", "Te", "Te", "Te", "Cd", "Cd", "Cd", "Cd", "Cd", "Te", "Te", "Te", "Te", "Te", "Cd", "Cd", "Dy", "Dy", "Cd", "Cd", "Cd", "Te", "Te", "Te", "Dy", "Dy", "Dy", "Dy", "Dy", "Dy", "Dy", "Te", "Te", "Te", "Te", "Dy", "Dy", "Dy", "Dy", "Dy", "Dy", "Dy", "Dy", "Dy", "Dy", "Dy", "Dy", "Dy", "Dy", "Dy", "Dy", "Dy", "Dy", "Dy", "Dy", "Dy", "Dy", "Dy", "Dy", "Dy", "Dy", "Dy"], "cartesian_positions_angstrom": [[2.398, 5.847, -16.184], [-6.095, 10.008, -16.139], [-7.103, 6.389, -16.158], [-4.759, 3.773, -16.119], [1.709, 2.167, -16.052], [-1.077, 4.519, -16.087], [-8.748, 12.601, -15.985], [-9.575, 9.012, -15.918], [-3.572, 7.138, -15.701], [-9.073, 6.41, -13.685], [-0.892, 6.547, -13.647], [-0.356, 1.043, -13.479], [-9.464, 11.261, -13.209], [1.148, 4.138, -13.195], [-11.396, 8.334, -13.066], [-7.28, 8.884, -12.999], [-6.349, 4.927, -12.972], [-2.758, 3.763, -12.925], [-4.345, 7.474, -12.678], [-11.961, 10.928, -11.386], [2.22, 5.872, -11.083], [-7.177, 11.156, -10.702], [-4.4, 9.703, -10.518], [-1.991, 6.714, -10.562], [-6.835, 7.301, -10.423], [-0.799, 3.816, -10.439], [-4.62, 4.612, -10.313], [-9.671, 9.192, -10.132], [-9.341, 13.55, -10.173], [-4.446, 7.201, -8.544], [-0.099, 7.045, -8.242], [-9.181, 6.949, -8.131], [-0.046, 2.069, -8.21], [-9.266, 11.394, -8.097], [-6.892, 11.6, -6.476], [-2.274, 6.962, -6.493], [-6.776, 6.963, -6.545], [2.189, 2.336, -6.518], [-2.341, 2.309, -6.583], [-11.598, 9.278, -4.92], [-2.32, 9.278, -4.92], [-6.959, 9.278, -4.92], [2.32, 4.639, -4.92], [-2.32, 4.639, -4.92], [-4.639, 9.278, -3.28], [0.0, 4.639, -3.28], [-4.639, 4.639, -3.28], [-9.278, 9.278, -3.28], [0.0, 0.0, -3.28], [-9.278, 6.959, -1.64], [0.0, 6.959, -1.64], [-4.639, 6.959, -1.64], [-9.278, 11.598, -1.64], [0.0, 2.32, -1.64], [-2.32, 6.959, 0.0], [2.32, 2.32, 0.0], [-2.32, 2.32, 0.0], [-6.959, 6.959, 0.0], [-6.959, 11.598, 0.0], [-2.32, 9.278, 1.64], [2.32, 4.639, 1.64], [-2.32, 4.639, 1.64], [-6.959, 9.278, 1.64], [-11.598, 9.278, 1.64], [0.0, 4.639, 3.28], [-9.278, 9.278, 3.28], [0.0, 0.0, 3.28], [-4.639, 4.639, 3.28], [-4.639, 9.278, 3.28], [0.0, 6.959, 4.92], [-9.278, 11.598, 4.92], [0.0, 2.32, 4.92], [-4.639, 6.959, 4.92], [-9.278, 6.959, 4.92], [2.322, 2.223, 6.555], [-6.954, 6.924, 6.56], [-6.955, 11.658, 6.517], [-2.332, 2.415, 6.506], [-2.317, 6.908, 6.588], [2.288, 4.664, 8.087], [-6.962, 4.646, 8.234], [-6.914, 9.34, 8.191], [-2.172, 4.591, 8.284], [-11.62, 9.206, 8.322], [-4.495, 5.334, 9.95], [-4.579, 9.926, 10.046], [-9.403, 13.817, 10.159], [0.206, 4.452, 10.304], [-8.927, 9.382, 10.453], [-6.684, 7.183, 10.423], [-6.775, 11.893, 10.825], [-11.404, 11.761, 11.218], [-1.423, 6.73, 11.325], [-1.709, 2.226, 11.525], [-4.247, 7.66, 12.322], [-8.784, 7.091, 12.734], [-8.895, 11.358, 13.143], [0.872, 1.326, 13.447], [2.374, 4.614, 13.629], [0.053, 7.62, 13.718], [-1.157, 4.282, 13.77], [-6.578, 9.148, 13.942], [-7.219, 4.89, 14.116], [-10.626, 8.931, 14.271], [-3.647, 5.799, 14.53], [-11.085, 11.68, 16.356], [-5.986, 6.669, 16.378], [-4.901, 10.293, 16.416], [-8.501, 9.25, 16.529], [-0.791, 1.643, 16.566], [-2.248, 7.612, 16.625], [0.406, 5.171, 16.656], [-7.784, 12.852, 16.622], [-3.277, 3.971, 16.896], [-4.453, 8.178, 19.257], [-5.475, 4.604, 19.4], [-6.99, 10.755, 19.342], [-8.056, 7.13, 19.271], [-9.631, 13.325, 19.465], [-10.637, 9.734, 19.355], [1.79, 6.611, 19.58], [0.737, 2.993, 19.447], [-1.793, 5.613, 19.496], [-6.041, 6.662, 22.158], [-2.394, 7.67, 22.216], [-8.507, 9.274, 22.204], [-4.96, 10.222, 22.268], [-11.118, 11.822, 22.257], [-7.455, 12.799, 22.312], [0.272, 5.114, 22.336], [-0.749, 1.551, 22.351], [-3.428, 4.13, 22.311]]}, "structure_relaxed_in_r2scan": {"lattice_angstrom": [[4.639, 4.639, 0.0], [-13.917, 9.278, 0.0], [-3.501, 3.491, 40.916]], "species": ["Dy", "Dy", "Dy", "Dy", "Dy", "Dy", "Dy", "Dy", "Dy", "Te", "Te", "Dy", "Cd", "Dy", "Dy", "Dy", "Dy", "Dy", "Te", "Te", "Te", "Cd", "Dy", "Dy", "Cd", "Cd", "Cd", "Dy", "Dy", "Te", "Te", "Te", "Te", "Te", "Cd", "Cd", "Cd", "Cd", "Cd", "Te", "Te", "Te", "Te", "Te", "Cd", "Cd", "Cd", "Cd", "Cd", "Te", "Te", "Te", "Te", "Te", "Cd", "Cd", "Cd", "Cd", "Cd", "Te", "Te", "Te", "Te", "Te", "Cd", "Cd", "Cd", "Cd", "Cd", "Te", "Te", "Te", "Te", "Te", "Cd", "Cd", "Cd", "Cd", "Cd", "Te", "Te", "Te", "Te", "Te", "Cd", "Cd", "Dy", "Dy", "Cd", "Cd", "Cd", "Te", "Te", "Te", "Dy", "Dy", "Dy", "Dy", "Dy", "Dy", "Dy", "Te", "Te", "Te", "Te", "Dy", "Dy", "Dy", "Dy", "Dy", "Dy", "Dy", "Dy", "Dy", "Dy", "Dy", "Dy", "Dy", "Dy", "Dy", "Dy", "Dy", "Dy", "Dy", "Dy", "Dy", "Dy", "Dy", "Dy", "Dy", "Dy", "Dy"], "cartesian_positions_angstrom": [[2.401, 5.753, -16.247], [-6.078, 9.866, -16.191], [-7.058, 6.26, -16.232], [-4.729, 3.669, -16.066], [1.778, 2.147, -16.029], [-1.081, 4.394, -15.996], [-8.666, 12.508, -15.987], [-9.566, 8.963, -15.91], [-3.596, 7.074, -15.594], [-9.045, 6.411, -13.8], [-0.947, 6.509, -13.601], [-0.321, 1.045, -13.629], [-9.445, 11.314, -13.164], [1.226, 4.13, -13.209], [-11.335, 8.309, -13.039], [-7.311, 8.862, -13.033], [-6.282, 4.948, -13.067], [-2.73, 3.791, -12.925], [-4.419, 7.541, -12.63], [-11.941, 10.915, -11.406], [2.235, 5.931, -11.113], [-7.217, 11.17, -10.728], [-4.374, 9.88, -10.638], [-2.069, 6.759, -10.593], [-6.84, 7.456, -10.414], [-0.743, 3.891, -10.465], [-4.637, 4.615, -10.347], [-9.67, 9.183, -10.138], [-9.31, 13.626, -10.201], [-4.485, 7.266, -8.549], [-0.116, 7.004, -8.275], [-9.201, 6.954, -8.102], [-0.056, 2.118, -8.199], [-9.28, 11.445, -8.114], [-6.927, 11.596, -6.493], [-2.285, 6.966, -6.534], [-6.784, 6.959, -6.565], [2.195, 2.338, -6.539], [-2.366, 2.313, -6.603], [-11.598, 9.278, -4.92], [-2.32, 9.278, -4.92], [-6.959, 9.278, -4.92], [2.32, 4.639, -4.92], [-2.32, 4.639, -4.92], [-4.639, 9.278, -3.28], [0.0, 4.639, -3.28], [-4.639, 4.639, -3.28], [-9.278, 9.278, -3.28], [0.0, 0.0, -3.28], [-9.278, 6.959, -1.64], [0.0, 6.959, -1.64], [-4.639, 6.959, -1.64], [-9.278, 11.598, -1.64], [0.0, 2.32, -1.64], [-2.32, 6.959, 0.0], [2.32, 2.32, 0.0], [-2.32, 2.32, 0.0], [-6.959, 6.959, 0.0], [-6.959, 11.598, 0.0], [-2.32, 9.278, 1.64], [2.32, 4.639, 1.64], [-2.32, 4.639, 1.64], [-6.959, 9.278, 1.64], [-11.598, 9.278, 1.64], [0.0, 4.639, 3.28], [-9.278, 9.278, 3.28], [0.0, 0.0, 3.28], [-4.639, 4.639, 3.28], [-4.639, 9.278, 3.28], [0.0, 6.959, 4.92], [-9.278, 11.598, 4.92], [0.0, 2.32, 4.92], [-4.639, 6.959, 4.92], [-9.278, 6.959, 4.92], [2.315, 2.243, 6.569], [-6.951, 6.936, 6.583], [-6.958, 11.652, 6.554], [-2.332, 2.441, 6.538], [-2.317, 6.939, 6.644], [2.269, 4.677, 8.093], [-6.936, 4.676, 8.258], [-6.902, 9.338, 8.197], [-2.213, 4.597, 8.313], [-11.631, 9.237, 8.321], [-4.471, 5.11, 10.265], [-4.6, 9.863, 10.138], [-9.43, 13.858, 10.172], [0.18, 4.42, 10.33], [-8.86, 9.357, 10.471], [-6.675, 7.073, 10.428], [-6.75, 11.97, 10.897], [-11.4, 11.814, 11.246], [-1.427, 6.706, 11.354], [-1.65, 2.24, 11.601], [-4.238, 7.588, 12.387], [-8.72, 7.128, 12.759], [-8.946, 11.317, 13.178], [0.94, 1.398, 13.549], [2.44, 4.632, 13.676], [0.133, 7.663, 13.665], [-1.14, 4.349, 13.815], [-6.613, 9.13, 13.964], [-7.236, 4.878, 14.122], [-10.641, 8.874, 14.318], [-3.638, 5.797, 14.624], [-11.139, 11.645, 16.377], [-6.031, 6.641, 16.387], [-4.912, 10.266, 16.378], [-8.503, 9.268, 16.543], [-0.8, 1.662, 16.58], [-2.161, 7.602, 16.616], [0.496, 5.194, 16.611], [-7.848, 12.834, 16.605], [-3.31, 3.924, 16.949], [-4.468, 8.15, 19.213], [-5.481, 4.583, 19.392], [-6.988, 10.739, 19.276], [-8.09, 7.102, 19.27], [-9.666, 13.301, 19.42], [-10.666, 9.728, 19.353], [1.784, 6.581, 19.552], [0.711, 2.976, 19.369], [-1.743, 5.584, 19.455], [-6.031, 6.684, 22.012], [-2.426, 7.681, 22.064], [-8.488, 9.276, 22.04], [-4.964, 10.195, 22.154], [-11.148, 11.824, 22.098], [-7.455, 12.741, 22.115], [0.268, 5.136, 22.215], [-0.717, 1.562, 22.163], [-3.401, 4.153, 22.181]]}}], "notes_on_the_results": {"notes": ["in cells 1 and 2 the two interfaces together are rich in the semiconductor's anions, as the search could choose among a face's endings and add atoms; a real contact with fewer to draw on could have another barrier", "at electron barriers under 0.12 eV the Fermi level is inside r²SCAN's own conduction band, whose electrons may hold the barrier up", "in all of its cells the two crystals have mixed, so the interface isn't abrupt: the barrier there is that of the mixed layer found, and not of the contact's own crystal and face, and the interface energy includes the heat of that reaction, as far as this thin cell and short search let it go", "the search could add or remove atoms at the chemical potentials given, as if from a reservoir, and the interface energy includes what that gained; had the two crystals been their only source, with pure elements left over, the same cells would give −1.47 J/m², or less if those elements reacted in turn", "in cell 1 the thin contact has sheared, changed its structure or lost its order, as most atoms in its middle have left its crystal's sites, and the interface energy includes what that gained", "the calculated gap is 0.2 to 0.4 eV narrower than the measured one"]}, "run_times": ["structure search with the learned potential PET-MAD, 2 runs (75 to 132 atoms): 313 to 649 s each on 16 vCPUs (AMD EPYC, Intel Xeon).", "r²SCAN relaxation in our DFT code, 2 runs (75 to 132 atoms): 383 to 513 s each on 16 vCPUs (AMD EPYC).", "r²SCAN single point in our DFT code (75 atoms): 634 s on 16 vCPUs (AMD EPYC).", "r²SCAN single point in our DFT code (132 atoms): 198 s on 60 vCPUs (Intel Xeon)."]}